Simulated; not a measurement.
{"property": "capture of carriers at a defect's level", "host": "monoclinic HfO₂", "formula": "HfO2", "space_group": "P2_1/c", "defect": "Lu on a site of Hf next to W on a site of Hf", "symbol": "Lu_Hf–W_Hf", "level": "(+1/0)", "series": ["Capture at the levels of Lu_Hf–W_Hf in monoclinic HfO₂", "Capture at the (+1/0) level of Lu_Hf in monoclinic HfO₂, alone and with a neighbouring defect", "Capture at the (+1/0) level of W_Hf in monoclinic HfO₂, alone and with a neighbouring defect"], "method": "Every value is calculated by DFT, and not measured, in our plane-wave PAW DFT code. Each is under its method's name: the screened hybrid HSE06; DD-r²SCAN, which is r²SCAN with a share of 1/ε∞ = 0.22 of unscreened exact exchange; the middle-range hybrid HISS; or plain r²SCAN, whose gap is too narrow. The cell has 144 sites, on r²SCAN's lattice, with one mean-value k-point and smooth cutoffs centred on 510 eV (HSE06 and HISS) and 540 eV (DD-r²SCAN and r²SCAN). Each charge's start came from a search of many sites, shapes and spins in r²SCAN and HSE06, on an earlier build. HSE06 relaxed those starts. To find two states that a downhill path joins, one charge's structure is then given the other charge and relaxed. Each method relaxed both states at those spins, and followed each along the line through the minima, with closed shells kept unpolarised. Lower electronic states were searched for at both minima's structures, and not at the other points. The points take a looser SCF tolerance than the default, which moved a test's energy by under 0.2 meV. Where the carrier leaves its orbital on the defect, the difference of the two curves is extended as a straight line. Levels have Kumagai and Oba's correction (Phys. Rev. B 89, 195205), and count from that method's own band edges. The ions beyond the cell are added, as a second vibration that a point charge displaces, to the relaxation energies, Huang–Rhys factors, light, barriers and cross-sections. Cross-sections follow Alkauskas, Yan and Van de Walle (Phys. Rev. B 90, 075202), on each method's anharmonic curves. All take HSE06's electron–phonon coupling with the bands within 26 meV of the edge, uncorrected for the cell's charge, and a point charge's Sommerfeld factor at HSE06's harmonic mean mass. That analysis is by our own code. There is no spin–orbit coupling, dispersion term, vibrational entropy or narrowing of the gap by vibrations.", "lab_check": {"result": "This kind missed most of the marks that were set before it was compared with measurements. Only its levels passed. The figures are HSE06's, mostly for Si, Ge and GaN, and no gate oxide or silicon nitride was checked.", "levels": "Passed in HSE06 and DD-r²SCAN, and missed in the other two. 55 of 57 were found, and missed by 0.13 eV on average (10% of the gap), and by up to 0.67. DD-r²SCAN's missed by 0.13, HISS's by 0.18 and r²SCAN's by 0.28. Differences within a host missed by 0.14 eV, which is 90% of their mean size, though those over 0.2 eV had the right sign in 93% of pairs. The only three in oxides (Ga₂O₃ and ZnO) were all about 0.4 eV too shallow (34 to 71% of their depth). HSE06's gaps of GaN and AlN are 8% too narrow, and the other hybrids' 5 to 16% too wide. Oxides' gaps may be further off.", "relaxation_energies": "Missed. 20 were too large by 0.17 eV on average (53% of the measured mean), as an offset and not a factor, and the other hybrids' were larger still. In GaN about 0.07 eV of that comes from how the measured ones are defined. Changes within a host were good to 28%, and those over 0.1 eV had the right sign in 96% of pairs. Ten phonon energies were 37% too low, largely as they leave out the ions beyond the cell.", "light": "Missed. All 16 energies were too low, by 0.45 eV on average (17%; DD-r²SCAN's missed by 12% and HISS's by 11%) and by up to 1.3 in ZnO, though changes over 0.2 eV within a host all had the right sign. Ten widths in GaN were within 11% on average, but their order was unreliable.", "cross_sections": "Missed badly. 30 of 44 got a value. The 16 that release under three times their relaxation energy were off by a median factor of 10, and by up to 10⁵. The other 14 were off by a median factor of about 6,000, and by up to 10¹⁰ or more, nearly all too low, as were all 7 at attractive centres.", "barriers": "Missed. The cross-sections' own had a value for only 11, which missed by 0.02 eV on average, or as much as their size. Of the 16 classical barriers on the curves, 8 were under 0.1 eV, and the rest were 0.12 to 2.3 eV. So a high barrier or a small cross-section here doesn't show that the real capture is slow."}, "known_error": "A random sample, of 69 levels of 25 defects, was repeated in HSE06 in a cell about twice as large, at one k-point. In gaps over 2 eV the levels moved by 0.3% of the gap on average, the relaxation energies by 1.5% of their mean and the barriers by 5% of theirs. In narrower gaps those were 1.3%, 7% and 27%, the last mostly in a few cases. Cross-sections typically moved under twofold, but at worst by over 10⁵ (in Ge). By the later, fuller set of those repeats, about one in nine distances between the minima, and one in seven Huang–Rhys factors, moved by 10% or more. Searching 26 crossings in all coordinates changed their barriers by about 20% of their mean, and lowered 5 by over 0.1 eV. In a small cell, VASP's HSE06 repeated 172 sums of the two relaxation energies to 0.3% of their mean in the wider gaps, and to 0.5% in the narrower. In one more it ended in another electronic state, and was 55% higher. A barrier that rests on an extended curve is rough. Searching 61 defects again, with three times the random moves, found a lower state at 7 of their 183 stable charges (4%).", "definitions": "Q is the mass-weighted distance along the straight line from the higher charge's minimum (x = 0) to the lower's (x = 1). A charge's relaxation energy is its energy at the other's structure above its own minimum. Its phonon energy is from the cell's curvature along Q about that minimum, and its Huang–Rhys factor counts the phonons in its relaxation. A barrier on the curves is the least classical energy at which the two states meet, with the carrier at its band's edge. Tunnelling or a crossing off the line can make a real activation energy far lower, and a repulsive centre's field adds to it. Marcus's is (released − λ)²/4λ, for the mean relaxation energy λ, where the two are within twofold. A capture is inverted if it releases more than the final charge's relaxation energy. Light's energies are vertical ones, between the level and that band's edge. They're given where they lie in the gap and both charges keep the carrier on the defect, and don't show that it glows. A width is at half height, for a Gaussian. It takes one vibration along the line for all those in the cell, and so is narrower than they would give wherever soft and stiff ones both take part. A cross-section is for direct capture by many phonons alone, into one final structure, and is the coefficient over √(3kT/m), with the density-of-states mass. It leaves out capture through excited or hydrogen-like states, other vibrations, Auger capture and light, so a real one can be far larger. The carrier is taken to be in its band, though many oxides trap holes by themselves. A host's atom between the sites, with an empty site beside it, has sometimes just swung aside by about 1 Å, with its bonds whole. A small v is a vacancy.", "notes_with_values_in_HSE06_unless_they_name_another_method": ["In this host HSE06 traps a hole with no defect, about 0.11 eV from its band's edge. So a defect binds one only by as much as its level is deeper than that."], "band_gap_eV": {"HSE06": 5.72, "DD-r²SCAN": 6.58, "HISS": 6.58, "r²SCAN": 4.59}, "level_above_valence_band_eV": {"HSE06": 3.05, "DD-r²SCAN": 3.38, "HISS": 3.39, "r²SCAN": 2.45}, "distance_between_the_minima_u½Å": {"HSE06": 1.63, "DD-r²SCAN": 1.67, "HISS": 1.63, "r²SCAN": 1.56}, "longest_move_of_an_atom_Å": {"HSE06": 0.12, "DD-r²SCAN": 0.13, "HISS": 0.12, "r²SCAN": 0.11}, "part_of_each_relaxation_energy_from_ions_beyond_the_cell_eV": 0.28, "states": [{"charge": 1, "net_spin_μB": 0, "structure_in_HSE06": "One Lu lies on a 7-fold site of Hf, with 7 O at 2.13 to 2.35 Å. One W lies on a 7-fold site of Hf, with 7 O at 1.84 to 2.22 Å. Those two atoms are 3.33 Å apart.", "relaxation_energy_eV": {"HSE06": 0.89, "DD-r²SCAN": 0.93, "HISS": 0.97, "r²SCAN": 0.82}, "phonon_energy_meV": {"HSE06": 45, "DD-r²SCAN": 45, "HISS": 47, "r²SCAN": 44}, "Huang_Rhys_factor": {"HSE06": 17.0, "DD-r²SCAN": 18.0, "HISS": 18.0, "r²SCAN": 16.0}}, {"charge": 0, "net_spin_μB": 1, "structure_in_HSE06": "One Lu lies on a 7-fold site of Hf, with 7 O at 2.13 to 2.33 Å. One W lies on a 7-fold site of Hf, with 7 O at 1.91 to 2.21 Å. Those two atoms are 3.30 Å apart.", "relaxation_energy_eV": {"HSE06": 0.93, "DD-r²SCAN": 0.97, "HISS": 1.01, "r²SCAN": 0.85}, "phonon_energy_meV": {"HSE06": 45, "DD-r²SCAN": 45, "HISS": 48, "r²SCAN": 44}, "Huang_Rhys_factor": {"HSE06": 18.0, "DD-r²SCAN": 19.0, "HISS": 19.0, "r²SCAN": 16.0}}], "electron_capture": {"reaction": "Lu_Hf–W_Hf(+1) + e⁻ → Lu_Hf–W_Hf(0)", "centre": "attractive", "energy_released_eV": {"HSE06": 2.67, "DD-r²SCAN": 3.2, "HISS": 3.18, "r²SCAN": 2.13}, "barrier_rests_on_an_extended_curve_in": "r²SCAN", "Marcus's_barrier_eV": {"HSE06": 0.84, "DD-r²SCAN": 1.33, "HISS": 1.21, "r²SCAN": 0.5}, "emitted_light_eV": {"HSE06": 1.73, "DD-r²SCAN": 2.23, "HISS": 2.17, "r²SCAN": 1.28}, "its_width_at_0_K_eV": {"HSE06": 0.55, "DD-r²SCAN": 0.56, "HISS": 0.57, "r²SCAN": 0.52}, "absorbed_light_that_frees_the_carrier_eV": {"HSE06": 3.56, "DD-r²SCAN": 4.13, "HISS": 4.15, "r²SCAN": 2.95}, "doubts_on_the_cross_section": "An attractive centre often captures much faster through its hydrogen-like states.", "direct_multiphonon_cross_section_at_300_K_cm²": {"HSE06": 8.2e-21, "DD-r²SCAN": 4.4e-24, "HISS": 2.8e-23, "r²SCAN": 2.5e-18}, "its_range_among_the_hybrids_in_decades": 3.3, "in_HSE06": {"coupling_eV_per_u½Å": 0.021, "coupling_taken_at": "Lu_Hf–W_Hf(0)", "Sommerfeld_factor_at_300_K": 10.0, "coefficient_at_300_K_cm³_per_s": 7.7e-14, "cross_section_cm²": {"150 K": 2.4e-21, "450 K": 5.1e-20}, "its_activation_energy_near_300_K_eV": 0.09}}, "hole_capture": {"reaction": "Lu_Hf–W_Hf(0) + h⁺ → Lu_Hf–W_Hf(+1)", "centre": "neutral", "energy_released_eV": {"HSE06": 3.05, "DD-r²SCAN": 3.38, "HISS": 3.39, "r²SCAN": 2.45}, "Marcus's_barrier_eV": {"HSE06": 1.26, "DD-r²SCAN": 1.55, "HISS": 1.46, "r²SCAN": 0.78}, "emitted_light_eV": {"HSE06": 2.16, "DD-r²SCAN": 2.45, "HISS": 2.42, "r²SCAN": 1.63}, "its_width_at_0_K_eV": {"HSE06": 0.52, "DD-r²SCAN": 0.53, "HISS": 0.55, "r²SCAN": 0.5}, "absorbed_light_that_frees_the_carrier_eV": {"HSE06": 3.99, "DD-r²SCAN": 4.35, "HISS": 4.41, "r²SCAN": 3.31}, "doubts_on_the_cross_section": "In HSE06 the capture releases over three times its relaxation energy, where one vibration gives far too little, and other routes usually take over. The coupling along the line is very weak, as it is where symmetry forbids it, so other vibrations, or a band just past the edge, may carry the capture.", "direct_multiphonon_cross_section_at_300_K_cm²": {"HSE06": "under 1e-24", "DD-r²SCAN": "under 1e-24", "HISS": "under 1e-24", "r²SCAN": 2.5e-24}, "in_HSE06": {"coupling_eV_per_u½Å": 0.0014, "coupling_taken_at": "Lu_Hf–W_Hf(+1)", "Sommerfeld_factor_at_300_K": 1.0}}, "agreement_between_methods": {"the_level_lies": {"in the gap's upper half": "HSE06, DD-r²SCAN, HISS and r²SCAN"}, "the_lower_barrier_on_the_curves_is": {"the electron's": "HSE06, DD-r²SCAN, HISS and r²SCAN"}, "the_electron's_capture_is": {"inverted": "HSE06, DD-r²SCAN, HISS and r²SCAN"}, "the_hole's_capture_is": {"inverted": "HSE06, DD-r²SCAN, HISS and r²SCAN"}, "range_of_λ_among_the_hybrids_as_percent_of_its_mean": 8}, "atoms_in_HSE06": {"orbital_that_takes_the_carrier": "By Löwdin's projections at x = 0.5 and one k-point, which can make like atoms differ, it has 68% on W1 (mostly d) and 6% on O1 (mostly p), and 1% on the half of the atoms that is furthest from the defect.", "bonds_and_near_distances_that_change_most_Å_from_+1_to_0": ["Hf4–O4 2.404 → 2.267", "O4–W1 1.997 → 2.115", "Hf3–O1 2.214 → 2.103", "O1–W1 1.841 → 1.913", "Hf1–O2 2.248 → 2.177", "Hf2–O5 2.380 → 2.317"], "columns": "atom | place at x = 0, in Å from the defect's middle | move to x = 1, in Å | moments at x = 0 and 1, in μB | Bader charges likewise", "nearest_atoms": ["Lu1 | -1.22 0.22 -1.11 | 0.00 0.01 0.02 | 0.00 0.01 | 2.25 2.24", "W1 | 1.22 -0.22 1.11 | 0.00 0.00 -0.03 | 0.00 0.76 | 3.22 2.88", "O1 | -0.27 0.85 0.94 | -0.04 0.07 -0.02 | 0.00 0.04 | -1.19 -1.27", "O3 | 0.65 -0.79 -0.66 | -0.04 -0.05 -0.01 | 0.00 0.02 | -1.27 -1.29", "O4 | 1.87 1.17 2.39 | -0.03 0.09 0.08 | 0.00 0.03 | -1.32 -1.36", "O5 | 2.78 -1.22 0.25 | 0.03 -0.03 -0.07 | 0.00 0.01 | -1.33 -1.35", "O6 | -0.04 1.84 -1.81 | 0.01 -0.01 -0.01 | 0.00 0.00 | -1.36 -1.36", "O7 | 2.30 -1.18 2.69 | 0.02 0.00 -0.01 | 0.00 0.01 | -1.34 -1.36", "O8 | -1.92 -1.28 -2.55 | 0.00 0.00 0.00 | 0.00 0.00 | -1.41 -1.41", "O9 | 2.28 1.32 -0.09 | 0.01 0.01 0.00 | 0.00 0.01 | -1.37 -1.38", "O10 | -2.75 1.41 -0.02 | -0.04 0.00 -0.01 | 0.00 0.00 | -1.42 -1.42", "O11 | -2.33 -1.34 0.15 | -0.02 0.00 0.00 | 0.00 0.00 | -1.40 -1.41", "O12 | -2.40 1.33 -2.76 | 0.00 0.00 0.00 | 0.00 0.00 | -1.41 -1.41", "Hf1 | 0.82 -2.36 3.74 | 0.00 0.02 -0.02 | 0.00 0.01 | 2.77 2.77", "Hf2 | 1.69 -2.37 -1.53 | 0.00 0.01 0.01 | 0.00 0.01 | 2.78 2.77", "Hf3 | -1.68 2.44 1.56 | 0.03 -0.03 -0.01 | 0.00 0.01 | 2.78 2.77", "Hf4 | 0.78 2.86 3.71 | 0.02 -0.01 -0.01 | 0.00 0.01 | 2.76 2.77"]}, "curves_in_HSE06": {"columns": "x | Q in u½Å | the cell's energy in eV above its own minimum, of Lu_Hf–W_Hf(+1) | of Lu_Hf–W_Hf(0). Brackets mark a point that the curve leaves out, as one charge's electrons are changing their state there or before it, and a dash one that wasn't obtained.", "points": ["-1.92 | -3.13 | 2.617 | –", "-1.44 | -2.34 | 1.413 | (3.903)", "-0.96 | -1.56 | 0.610 | 2.523", "-0.47 | -0.77 | 0.145 | 1.417", "0.00 | 0.00 | 0.000 | 0.647", "0.25 | 0.41 | 0.039 | 0.363", "0.50 | 0.81 | 0.155 | 0.161", "0.75 | 1.22 | 0.345 | 0.040", "1.00 | 1.63 | 0.610 | 0.000", "1.47 | 2.39 | 1.297 | 0.140", "1.97 | 3.20 | 2.315 | 0.602", "2.47 | 4.02 | 3.641 | 1.406", "2.99 | 4.87 | 5.339 | 2.611"]}, "host_crystal": {"primitive_cell_Å": ["5.1136 0.0000 -0.0068", "0.0000 5.1816 0.0000", "-0.8647 0.0000 5.2237"], "supercell_matrix": [[-1, 2, -1], [1, 2, 1], [2, -1, -1]], "nearest_image_Å": 12.4, "means_over_directions_in_r²SCAN": {"optical_permittivity": 4.55, "static_permittivity": 17.6, "mean_longitudinal_optical_phonon_meV": 83}, "masses_of_one_band_and_valley_in_HSE06": {"electron": {"density_of_states": 1.6, "harmonic_mean": 1.3}, "hole": {"density_of_states": 3.1, "harmonic_mean": 2.7}}}, "run_times": ["HSE06 relaxation and search for lower electronic states in our DFT code, 3 runs (144 atoms): 31 to 56 s each on one H100.", "HSE06 in our DFT code: both charges' relaxations, the points of both curves, and the searches for lower electronic states (144 atoms): 321 s on one H100.", "HSE06 relaxation of the perfect supercell, and band edges in the primitive cell, in our DFT code (144 atoms): 19 s on one H200.", "HSE06 electron–phonon couplings with the band edges in our DFT code (144 atoms): 183 s on one H100.", "DD-r²SCAN in our DFT code: both charges' relaxations, the points of both curves, and the searches for lower electronic states (144 atoms): 345 s on one H100.", "DD-r²SCAN relaxation of the perfect supercell, and band edges in the primitive cell, in our DFT code (144 atoms): 17 s on one H200.", "HISS in our DFT code: both charges' relaxations, the points of both curves, and the searches for lower electronic states (144 atoms): 463 s on one H100.", "HISS relaxation of the perfect supercell, and band edges in the primitive cell, in our DFT code (144 atoms): 49 s on one H200.", "r²SCAN in our DFT code: both charges' relaxations, the points of both curves, and the searches for lower electronic states (144 atoms): 1,636 s on 32 vCPUs (Intel Xeon Platinum 8488C).", "r²SCAN relaxation of the perfect supercell, and band edges in the primitive cell, in our DFT code (144 atoms): 20 s on 32 vCPUs (AMD EPYC)."]}